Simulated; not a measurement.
{"formula": "Ba(OH)2·H2O", "space_group": "Pmc2_1", "property": "electric field gradients and quadrupole couplings", "method": {"name": "r²SCAN+rVV10", "program": "dft", "known_error": "In our tests on 74 crystals, 83 quadrupole couplings of various elements lay typically 10% from the measured ones, and within 25% four times in five, though small ones can be far off."}, "notes": ["The gradients are for atoms at rest. Vzz is the tensor's principal value of largest size. A coupling is the size of eQVzz/h, for the isotope's tabulated quadrupole moment Q (Stone, IAEA, INDC(NDS)-0833, 2021). A site's number counts its element's sites in the structure's order.", "Our tests had no ²H. Where water or a CH₃, NH₃ or NH₄ group turns, a measured coupling is an average, and can be far smaller.", "The remaining notes are on the crystal's structure and ground state.", "The gap in r²SCAN+rVV10 is typically 20 to 30% too narrow, by our tests."], "caution": "Some of these results are doubtful; see the notes after them.", "values": {"sites": {"Ba": {"Vzz_1e21_V_per_m2": 10.5, "asymmetry": 0.52, "isotope": "137Ba", "quadrupole_coupling_size_MHz": 59.8, "highest_NQR_line_MHz": 31.2}, "O1": {"Vzz_1e21_V_per_m2": -10.7, "asymmetry": 0.85, "Vzz_axis": "at 90° to the line to its nearest atom, an H", "isotope": "17O", "quadrupole_coupling_size_MHz": 6.63, "highest_NQR_line_MHz": 1.79}, "O2": {"Vzz_1e21_V_per_m2": 13.1, "asymmetry": 0.05, "Vzz_axis": "towards a neighbouring H", "isotope": "17O", "quadrupole_coupling_size_MHz": 8.08, "highest_NQR_line_MHz": 2.42}, "O3": {"Vzz_1e21_V_per_m2": 13.3, "asymmetry": 0.03, "Vzz_axis": "along c (towards a neighbouring H)", "isotope": "17O", "quadrupole_coupling_size_MHz": 8.23, "highest_NQR_line_MHz": 2.47}, "H1": {"Vzz_1e21_V_per_m2": 4.37, "asymmetry": 0.0, "isotope": "2H", "quadrupole_coupling_size_MHz": 0.302, "highest_NQR_line_MHz": 0.227}, "H2": {"Vzz_1e21_V_per_m2": 4.44, "asymmetry": 0.01, "isotope": "2H", "quadrupole_coupling_size_MHz": 0.307, "highest_NQR_line_MHz": 0.231}, "H3": {"Vzz_1e21_V_per_m2": 2.53, "asymmetry": 0.13, "isotope": "2H", "quadrupole_coupling_size_MHz": 0.175, "highest_NQR_line_MHz": 0.137}}}, "structure": {"cell": {"a": 3.914, "b": 6.259, "c": 6.77}, "sites": [["Ba", "2a", 0, 0.1503, 0], ["O", "2a", 0, 0.2925, 0.3934], ["O", "2b", 0.5, 0.0613, 0.7176], ["O", "2b", 0.5, 0.4717, 0.0336], ["H", "2b", 0.5, 0.1916, 0.6407], ["H", "2b", 0.5, 0.4843, 0.1759], ["H", "4c", 0.2004, 0.3732, 0.448]], "relaxed_in": "r²SCAN+rVV10", "starting_structure": "a calculated one from the Materials Project"}, "ground_state": {"method": "r²SCAN+rVV10", "program": "dft", "energy_above_hull_meV_per_atom": 0, "magnetic_order": "none"}, "notes_on_the_results": {"notes": ["By Löwdin's projections, O1's p orbital along the axis of Vzz holds 1.88 electrons, and the two across it 1.58 each on average; O2's p orbital along the axis of Vzz holds 1.47 electrons, and the two across it 1.79 each on average; O3's p orbital along the axis of Vzz holds 1.47 electrons, and the two across it 1.79 each on average. These counts move charge from anions to cations, so they compare only between sites with like neighbours, and to about 0.03 electron. In our tests such counts followed large changes of a gradient, but not always those of about 10%.", "Where the asymmetry is near 1, Vzz's sign and axis say little."]}, "run_times": {"this_property": ["r²SCAN+rVV10 single point with electric field gradients (16 atoms, 224 k-points): 16 s on 4 vCPUs (AMD EPYC).", "r²SCAN+rVV10 single point (16 atoms, 224 k-points): 19 s on 4 vCPUs (AMD EPYC).", "Together these used 2.3 vCPU-minutes."]}}